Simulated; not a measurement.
{"step": "Si2Cl6* → SiCl2SiCl3* + Cl*", "covered_by": "PF3*, 4 in the cell, or 3.2 a nm²", "face": "tetragonal MoSi₂(112)", "about": "Part of a network of reactions for the thermal atomic layer deposition of MoSi2 on itself. The slab was cut from the crystal at rev-vdW-DF2's lattice (a = 3.215, c = 7.867 Å), and is 8.3 Å thick, with its lowest 57% of atoms held and Si outermost. In rev-vdW-DF2 it had the lowest surface energy of 19 endings of 9 low-index faces that aren't polar, each in its smallest cell, at chemical potentials midway between those of the film's equilibria with its two neighbouring solids. In rev-vdW-DF2's tests of this slab with Cl, CO and an adatom, a finer k-mesh than the energies' moved an energy of adsorption by up to 0.02 eV (1.8%), a wider cell (where the site was the same) by 0.03 eV (2.3%), and more held layers by 0.09 eV (7.4%), where the percentages are of those energies' mean size. Its outer atoms shift off their symmetric places, in patterns that lie within 0.02 eV a cell of one another. The film is taken to be this form of the crystal, though it may grow in another, or be amorphous.", "method": "Plane-wave PAW DFT in our DFT code. rev-vdW-DF2 made the structures and vibrations, from starts that learned potentials proposed, and r²SCAN+rVV10, optB88-vdW and RPBE are single points on those structures. optB88-vdW is close kin to rev-vdW-DF2, so their agreement shows little. RPBE has no dispersion, so it binds large fragments too weakly, to the slab and to each other. A star marks what is adsorbed. Energies are electronic, with no zero-point energy unless they say so. PET-MAD ran with D3 dispersion. The slab is Mo24Si60, with its lowest 48 atoms held, in a cell of 1.24 nm² by 27.5 Å, with a dipole correction. Its k-mesh is 2×2 shifted for structures and 3×3 for energies, which are extrapolated from a Gaussian smearing of 0.2 eV. Each energy had a search for lower electronic states. rev-vdW-DF2's also tested for a magnet, and the other methods have spin only where it found one. In a bond or a structure the slab's atoms are marked (s) and the layer's (l), and z is from the slab's highest atom under the layer alone. Atoms count as bonded within 1.22 times the sum of their covalent radii plus 0.1 Å, and hollows of different stacking aren't told apart. Wavenumbers are with the slab held still, so by the reduced mass the stretch of a bond to one of its atoms is too low, by up to about half where that atom is much the lighter. The layer is held still too, so the stretch of a heavy atom's bond to one of its light atoms can be several times too low. The layer's copies are spectators, and whatever the equation names is added to them. Every structure has that same count, which stay whole on the slab but are arranged anew, and its energy is taken against the layer alone, as its own search arranged it, which needn't be the lowest way. What is added can squeeze the spectators into the rest of a small cell, which can cost more than on a wide face at this coverage. Only a metal atom that is added, bare or in a complex, may bond to spectators, and not if one of its ligands is their like. Any other bond to one counts as another species, and so as another step. Whether such a layer would form, or last at a process's temperature, isn't tested here. Each reactant and product is at its lowest found, in a cell of its own with the whole layer. But Si2Cl6* was sought by landing the free molecule, so a lower form may lie behind a barrier. A path may pass through such a form, and the values still count from the given one.", "the_layer_alone_in_rev-vdW-DF2": {"copies_by_their_bonds": {"P to 1 Si": 3, "P to 1 Mo and 1 Si": 1}}, "search": "The learned potential PET-MAD began 18 scans and 40 guesses with the bonds half made, tried tops in 80 further arrangements of the spectators, and refined the lowest.", "known_errors": ["Against 15 barriers of small molecules on Ru, Rh, Ir and NiAl, derived from measurements (three are those of functionals that match molecular beams, one of them RPBE), the mean absolute error was 0.41 eV (46% of the mean size) in rev-vdW-DF2, 0.50 (55%) in r²SCAN+rVV10, 0.35 (39%) in optB88-vdW and 0.16 (18%) in RPBE. On average rev-vdW-DF2 put the 7 from the gas 0.56 eV (77%) too low, the 5 splittings on the surface 0.29 eV (31%) too low and the 3 recombinations 0.28 eV (22%) too high. In rev-vdW-DF2, 29 differences between them of over 0.2 eV (0.87 on average) were 58% off, and 86% had the right sign. So rev-vdW-DF2 missed our pass mark (0.2 eV and 25%, with differences under 50% off and 85% right in sign). RPBE met it. Trends between faces are barely tested. No measured case had a halogen, a precursor or a large ligand, or was on Mo or a silicide.", "That check is of clean faces. Among spectators only two values were checked, water's binding among O on Ru and CO's barrier to burning among O on Rh (with 0.44 of a layer, against the measured 0.5), and the mean absolute error was 0.18 eV (20% of the mean size) in rev-vdW-DF2, 0.33 (37%) in r²SCAN+rVV10, 0.18 (21%) in optB88-vdW and 0.27 (30%) in RPBE. These are too few for a pass.", "A lower arrangement may exist. A fragment that is no step's reactant has seldom had such a start.", "Of 161 random states and tops on covered faces, a search twice as long from another seed found one lower by over 0.1 eV for 29 (18%), by 1.12 eV at most, and only a higher one for 25. It found one for 1 of the 2 that had none.", "In 14 random cases with no spin in the narrower cells, VASP's r²SCAN+rVV10 gave the saddles' heights over their two ends within 0.008 eV of this program's on average (1.0% of their mean size), and 0.04 eV at worst."], "outcome": "Its barrier is unknown, which doesn't show that the step is slow. At the top that was found, a spectator had reacted or been pushed off, or an atom of the slab had left its site. That may mean that the layer leaves it no room or reacts with it, or only that the search failed.", "doubts": ["Some of these results are doubtful; see the notes after them."], "notes_on_the_results": {"doubts": ["In rev-vdW-DF2 2 of 5 starts of Si2Cl6* didn't stay as they were. The lowest of those bonded to a spectator, or changed or pushed off one, 0.08 eV below the given state, which may be short-lived."]}, "run_times": ["a search for a fragment's layers with the learned potential PET-MAD (112 atoms): 2,084 s on 16 vCPUs (AMD EPYC).", "anneals by molecular dynamics, and relaxations with a learned potential, and not DFT (100 atoms): 117 s on one shared H100.", "relaxations with a learned potential, and not DFT (100 atoms): 1 s on one shared H100.", "rev-vdW-DF2 relaxation of a slab in our DFT code, 4 runs (100 atoms): 205 to 388 s each on 16 vCPUs (AMD EPYC).", "rev-vdW-DF2 single point on a slab in our DFT code, with a search for lower electronic states, 4 runs (100 to 108 atoms): 37 to 750 s each on 16 vCPUs (AMD EPYC, Intel Xeon).", "a search for a fragment's poses with the learned potential PET-MAD (92 atoms): 610 s on 16 vCPUs (AMD EPYC).", "a search for a step's saddles with the learned potential PET-MAD, 2 runs (92 to 108 atoms): 1,423 to 2,893 s each on 16 vCPUs (AMD EPYC, Intel Xeon).", "a search for a fragment's poses among spectators with the learned potential PET-MAD (108 atoms): 738 s on 16 vCPUs (AMD EPYC).", "rev-vdW-DF2 search for a saddle and its ends in our DFT code, with the learned potential PET-MAD choosing the steps (108 atoms): 2,232 s on 16 vCPUs (Intel Xeon).", "r²SCAN+rVV10 single point on a slab in our DFT code, with a search for lower electronic states, 2 runs (100 to 108 atoms): 185 to 365 s each on 16 vCPUs (Intel Xeon).", "optB88-vdW single point on a slab in our DFT code, with a search for lower electronic states, 2 runs (100 to 108 atoms): 61 to 168 s each on 16 vCPUs (Intel Xeon).", "RPBE single point on a slab in our DFT code, with a search for lower electronic states, 2 runs (100 to 108 atoms): 35 to 50 s each on 16 vCPUs (AMD EPYC).", "rev-vdW-DF2 force constants of an adsorbate by finite differences in our DFT code, 2 runs (108 atoms): 309 to 341 s each on 16 vCPUs (AMD EPYC)."]}